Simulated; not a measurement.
{"formula": "Rb2KCaBr5", "space_group": "Immm", "property": "relaxed structure and formation energy", "method": {"name": "r²SCAN+rVV10", "program": "dft"}, "notes": ["A learned potential took the relaxation's first steps, and DFT finished it. No distortion of lower symmetry was looked for, except any that an order of spins or orbitals brings, so the crystal may be unstable against one.", "The hull is built from a list of measured and predicted phases of these elements, in the same method. Most of those were relaxed by a learned potential and then loosely by DFT, which in a few left the potential's cell as it was.", "A label such as Br1 counts that element's sites, in the structure's order.", "The formation energy is relative to bcc Rb, bcc K, fcc Ca and solid Br₂.", "Our list of phases has no other structure of this formula, so none was compared.", "The gap of a halide in r²SCAN+rVV10 is typically 25 to 35% too narrow, by our tests."], "values": {"formation_energy_eV_per_atom": -2.041, "energy_above_hull_meV_per_atom": 77, "cohesive_energy_eV_per_atom": 3.4, "band_gap_eV": 4.22, "gap_is_direct": false, "least_direct_gap_eV": 4.25, "density_g_per_cm3": 3.09, "volume_Å3_per_atom": 38.78, "magnetic_order": "none", "dimensions_of_bonding": 3, "is_polar": false, "nearest_neighbours_Å": {"Ca–Br": 2.72, "Rb–Br": 3.36, "K–Br": 3.92}, "neighbours": {"Rb": "7 Br (3 at 3.36 and 4 at 3.62 Å)", "K": "10 Br at 3.92 Å", "Ca": "6 Br (2 at 2.72 and 4 at 2.87 Å) [CaBr₆ octahedron]", "Br1": "2 Ca at 2.72 Å (180° apart), 2 Rb at 3.36 Å and 2 K at 3.92 Å", "Br2": "1 Ca at 2.87 Å, 3 Rb (1 at 3.36 and 2 at 3.62 Å) and 2 K at 3.92 Å"}, "lowest_mixture_of_other_formulas": [{"formula": "Rb4CaBr6", "space_group": "R-3c", "share_of_atoms": 0.407, "formation_energy_eV_per_atom": -2.101, "structure_is_from": "Alexandria"}, {"formula": "RbCaBr3", "space_group": "Cmcm", "share_of_atoms": 0.37, "formation_energy_eV_per_atom": -2.219, "structure_is_by_analogy": true}, {"formula": "KBr", "space_group": "Fm-3m", "share_of_atoms": 0.222, "formation_energy_eV_per_atom": -1.979, "structure_is_from": "the Materials Project"}], "energy_above_that_mixture_meV_per_atom": 77}, "structure": {"cell": {"a": 5.447, "b": 7.842, "c": 16.343}, "sites": [["Rb", "4i", 0, 0, 0.2946], ["K", "2b", 0, 0.5, 0.5], ["Ca", "2d", 0.5, 0, 0.5], ["Br", "2c", 0.5, 0.5, 0], ["Br", "8l", 0, 0.2457, 0.1262]], "relaxed_in": "r²SCAN+rVV10", "before_relaxation": {"source": "a calculated one from the Alexandria database", "space_group": "Immm", "cell": {"a": 5.561, "b": 8.043, "c": 16.625}, "sites": [["Rb", "4i", 0, 0, 0.2935], ["K", "2b", 0, 0.5, 0.5], ["Ca", "2d", 0.5, 0, 0.5], ["Br", "2c", 0.5, 0.5, 0], ["Br", "8l", 0, 0.2484, 0.1257]]}}, "notes_on_the_results": {"notes": ["Through its 6 Br, Ca shares corners with 2 Ca (Ca–Br–Ca 180°). That count leaves out Rb and K.", "No moments survive from a start with parallel spins.", "The band gap is indirect, from the zone-boundary point k = (0, 0, 1) to Γ. The least direct gap lies at Γ. Here k is in the reciprocal axes of the conventional cell."], "on_the_method": {"known_error": "On compounds with a large volume per atom in our tests, it missed measured formation enthalpies by 0.06 eV per atom and volumes by 1.7% on average. Its competing phases and elements may have used any of our builds. Put on one zero, their energies agreed within 0.13 meV per atom in nine of ten, but about one magnetic run in fifty ended in another state."}}, "run_times": {"relaxation_and_ground_state": ["The learned potential PET-MAD, first guess at the structure, which DFT may not use (9 atoms): 14 s on 4 vCPUs (AMD EPYC).", "r²SCAN+rVV10 single point (9 atoms, 24 k-points, spin-polarised): 12 s on 4 vCPUs (Intel Xeon).", "r²SCAN+rVV10 relaxation (9 atoms, 24 k-points, 5 steps): 24 s on 4 vCPUs (Intel Xeon).", "r²SCAN+rVV10 relaxation (9 atoms, 135 k-points, 2 steps): 9 s on 16 vCPUs (Intel Xeon).", "r²SCAN+rVV10 single point with band energies (9 atoms, 24 k-points, bands at 46 k-points): 12 s on 16 vCPUs (Intel Xeon).", "r²SCAN+rVV10 single point with band energies (9 atoms, 24 k-points, bands at 8 k-points): 9 s on 4 vCPUs (Intel Xeon).", "Together these used 9.5 vCPU-minutes."]}}